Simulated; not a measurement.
{"formula": "CaGeSiO5", "space_group": "C2/c", "property": "point defect", "of": {"defect": "interstitial H"}, "method": {"name": "HSE06 supercell at one k-point, with the atoms held where r²SCAN left them after a search in PBEsol, and corrected for its size", "program": "VASP 6.6.1, with our DFT code for the band gap and the permittivities, and pydefect 0.10.1 for the correction", "known_error": "Hydrogen's levels were 0.09 eV from measured ones on average in eight semiconductors, though in wide gaps it came out deep where a shallow state is also seen."}, "notes": ["Charges from +1 to −1 were calculated, in a supercell of 80 atoms whose images lie 9.6 Å apart. There, at one mean-value k-point, away from Γ, VASP relaxed eleven defect structures with PBEsol, and then, with r²SCAN, the best at each charge that the defect held. A relaxation stops, often at its first step in the second functional, once it is predicted to gain under 4 meV more in the first or 8 meV in the second, and that gain is counted. One that runs out of steps may have up to 50 meV left. The size correction (after Kumagai and Oba) uses a static permittivity of 9.5 to 11.9 by axis.", "Only its likeliest places were calculated, so a lower one may have been missed. Only the nearest neighbours are listed, so longer bonds may be left out.", "The remaining notes are on the crystal's structure and ground state.", "The gap in r²SCAN is typically 20 to 30% too narrow, by our tests."], "caution": "Some of these results are doubtful; see the notes after them.", "values": {"host_band_gap_eV": 5.72, "stable_charges": null, "transition_levels": [{"charges": "+1/-1", "above_valence_band_eV": null, "below_conduction_band_eV": null}]}, "structure": {"cell": {"a": 6.483, "b": 8.606, "c": 6.767, "beta": 113.52}, "sites": [["Ca", "4e", 0, 0.3326, 0.25], ["Ge", "4a", 0, 0, 0], ["Si", "4e", 0, 0.6843, 0.25], ["O", "4e", 0, 0.0714, 0.25], ["O", "8f", 0.1014, 0.2063, 0.6121], ["O", "8f", 0.1887, 0.433, 0.9148]], "relaxed_in": "r²SCAN", "starting_structure": "a calculated one from the Open Quantum Materials Database"}, "ground_state": {"method": "r²SCAN", "program": "our DFT code", "energy_above_hull_meV_per_atom": 0, "magnetic_order": "none"}, "notes_on_the_results": {"notes": ["VASP then ran HSE06 on four of the defect's structures and on the perfect cell, with the atoms held. Those are the states that were stable in r²SCAN or might become so, and the hybrid hasn't tested any other charge. The valence-band top is the perfect cell's highest level, moved by r²SCAN's step from its k-point to the true top, and the gap of 5.7 eV is HSE06's by our DFT code.", "As the Fermi level rises through the gap, the defect's charge seems to go from +1 to −1. (+1/−1) isn't settled: at a charge of 0, the study in r²SCAN, with self-interaction taken out, traps its electron, and the hybrid binds it less than that study does, and by under 0.6 eV if at all, on a structure from that study. Whatever that state's energy, the charges +1 and −1 cross 4.61 eV above the valence-band top and 1.11 eV below the conduction-band bottom, so the donor level is at least that deep. The charge of −1 may not be stable at all, since the state at a charge of 0 may lie lower.", "Counting from the valence-band top, the study from r²SCAN's energies, in the same gap, has (+1/−1) at 4.53 eV.", "At a charge of +1, it has 1 O at 1.00 Å. At a charge of −1, it has 1 Si at 1.54 Å and 2 Ca at 2.30 to 2.33 Å.", "These further numbers aren't settled. A state at a charge of 0 isn't counted, since a carrier is bound less than in r²SCAN with its self-interaction taken out. If it is counted, then by HSE06's own states, at +1, 0 and −1, the metastable (+1/0) lies 0.49 eV below the conduction-band bottom.", "HSE06 often makes so wide a gap too narrow, by a few tenths of an eV or, in the widest, by over 2 eV, so levels may lie further from one edge or both than is given, and one just inside the true gap may be missed."]}, "run_times": {"this_property": ["Our DFT code, r²SCAN single point (16 atoms, 63 k-points): 8 s on 4 vCPUs (AMD EPYC).", "Our DFT code, HSE06 single point with band energies (16 atoms, 30 k-points, bands at 1 k-point): 46 s on 16 vCPUs (AMD EPYC).", "Our DFT code, r²SCAN single point with band energies (16 atoms, 135 k-points, bands at 4 k-points): 15 s on 4 vCPUs (AMD EPYC).", "Our DFT code, r²SCAN DFPT Γ-point phonons, permittivity and Born charges with their ground state (16 atoms, 63 k-points, further k-points of its own for the field's response): 18 s on 16 vCPUs (AMD EPYC).", "pydefect, finite-size charge corrections, 17 runs: 2 to 5 s each on 4 vCPUs, summing to 46 s.", "Its runs, timed or not, include those on the perfect crystal, and the semilocal search for the defect's structures."]}}